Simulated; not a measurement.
{"formula": "InSb", "space_group": "P6_3mc", "property": "point defect", "of": {"defect": "Te on Sb's site"}, "method": {"name": "HSE06 supercell at one k-point, with the atoms held where r²SCAN+rVV10 left them after a search in PBEsol, and corrected for its size", "program": "VASP 6.6.1, with our DFT code for the band gap and the permittivities, and pydefect 0.10.1 for the correction", "known_error": "Twenty donors' levels were 0.13 eV from measured ones on average, but the eight deeper than 0.1 eV were 0.3 off and the worst 1.2."}, "notes": ["A shallow level's depth isn't the hybrid's own, since the model takes its mass and permittivity from the study in r²SCAN.", "The remaining notes are on the crystal's structure and ground state.", "A real form can lie above another if it is made at high pressure or temperature. DFT can also misrank two forms, as r²SCAN puts rutile above anatase, and hcp Co above bcc.", "With spin–orbit coupling a gap in r²SCAN+rVV10 is usually too narrow, so it needn't be nearer the real one than the gap without."], "caution": "Some of these results are doubtful; see the notes after them.", "structure": {"cell": {"a": 4.597, "c": 7.575}, "sites": [["In", "2b", "1/3", "2/3", 0], ["Sb", "2b", "1/3", "2/3", 0.3737]], "relaxed_in": "r²SCAN+rVV10", "starting_structure": "a calculated one from the Materials Project"}, "values": {"host_band_gap_eV": 0.37, "stable_charges": [1, 0], "transition_levels": [{"charges": "+1/0", "above_valence_band_eV": 0.37, "below_conduction_band_eV": 0.0, "kind": "shallow donor"}]}, "measured": ["Measured on InSb (F-43m): defect level below the conduction band 0.6 meV, or 0.0006 eV (for Te, donor, Sb site).", "Measured on InSb (F-43m): defect level below the conduction band 1 meV (for Te, shallow donor, approximate).", "Measured on InSb (F-43m): defect level below the conduction band 0.6 meV (for Te, shallow donor).", "Measured on InSb (F-43m): defect level below the conduction band 0.6 meV (for Te, donor, Sb site).", "Measured on InSb (F-43m): defect level below the conduction band 0.6 meV, or 0.0006 eV (for Te, donor)."], "ground_state": {"method": "r²SCAN+rVV10", "program": "our DFT code", "energy_above_hull_meV_per_atom": 9, "magnetic_order": "none"}, "notes_on_the_results": {"notes": ["Charges from +1 to −1 were calculated, in a supercell of 48 atoms whose images lie 11.9 Å apart. There, at one mean-value k-point, away from Γ, VASP relaxed ten defect structures with PBEsol, and then, with r²SCAN+rVV10, the best at each charge that the defect held. A relaxation stops, often at its first step in the second functional, once it is predicted to gain under 4 meV more in the first or 8 meV in the second, and that gain is counted. One that runs out of steps may have up to 50 meV left. The size correction (after Kumagai and Oba) uses a static permittivity of 14.0 to 15.3 by axis, from our DFT code's perturbation theory with r²SCAN. That functional gives this crystal a direct gap of only 0.14 eV, so the permittivity is a rough one, from a coarse k-mesh that avoids the points of high symmetry.", "VASP then ran HSE06 on two of the defect's structures and on the perfect cell, with the atoms held. Those are the states that were stable in r²SCAN or might become so, and the hybrid hasn't tested any other charge. The valence-band top is the perfect cell's highest level, moved by r²SCAN's step from its k-point to the true top, and the gap of 0.4 eV is HSE06's by our DFT code. Spin–orbit coupling is left out, and may narrow that gap by up to a few tenths of an eV.", "As the Fermi level rises through the gap, the defect's charge goes from +1 to 0. (+1/0) is shallow: no deeper state of its electron was found, and a hydrogen-like model with a calculated band mass of 0.047 free-electron masses binds it by under 0.01 eV. No negative state was found to be stable in the gap.", "Counting from the valence-band top, the study from r²SCAN+rVV10's energies, in the same gap, has (+1/0) shallow, under 0.01 eV from the conduction-band bottom by a hydrogen-like model.", "At a charge of +1, it has 4 In at 2.91 to 2.95 Å, where Sb had 4 In at 2.82 Å.", "With so narrow a gap in r²SCAN the bands are far from parabolic, so the band mass is rough, and so is a shallow level's depth. Only the nearest neighbours are listed, so longer bonds may be left out.", "The remaining notes are on the crystal's structure and ground state.", "The crystal lies 9 meV per atom above another structure of this formula, a measured one (COD 9008853) in space group F-43m.", "In r²SCAN+rVV10, a gap as narrow as this crystal's is often half the real one, or less."]}, "run_times": {"this_property": ["Our DFT code, r²SCAN single point, 2 runs (4 atoms): 12 s (75 k-points) and 14 s (320 k-points) on 4 vCPUs (Intel Xeon).", "Our DFT code, r²SCAN single point with band energies, 3 runs (4 atoms, 196 k-points): from 5 s (bands at 4 k-points) to 25 s (bands at 90 k-points) on 4 vCPUs, summing to 43 s.", "Our DFT code, HSE06 single point (4 atoms, 144 k-points): 15 s on 16 vCPUs (AMD EPYC).", "Our DFT code, HSE06 single point with band energies, 2 runs (4 atoms, 144 k-points, bands at 3 k-points): 29 to 39 s each on 16 vCPUs.", "Our DFT code, r²SCAN DFPT permittivity and Born charges with their ground state (4 atoms, 75 k-points): 98 s on 4 vCPUs (AMD EPYC).", "Our DFT code, r²SCAN DFPT Γ-point phonons with their ground state (4 atoms, 75 k-points): 3.7 min on 4 vCPUs (AMD EPYC).", "pydefect, finite-size charge corrections, 10 runs: 2 s each on 4 vCPUs, summing to 20 s.", "Its runs, timed or not, include those on the perfect crystal, and the semilocal search for the defect's structures."]}}